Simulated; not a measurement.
{"formula": "La2O3", "space_group": "Ia-3", "property": "core-level binding energy in X-ray photoemission", "of": {"line": "La 3d5/2"}, "method": {"name": "HSE06 without the valence electrons' spin–orbit coupling, with a core electron taken out of one atom in a supercell of 40 atoms, and the valence electrons relaxed (ΔSCF)", "program": "dft", "known_error": "In our tests without moments, this calculation in HSE06 put 15 measured lines of elements past Ti too low by 0.4 to 2.8 eV, so only differences between one element's crystals should be set against measurements."}, "notes": ["The hole leaves the supercell charged. The DFT code adds 0.58 eV for its periodic images, with the electrons' permittivity of 4.0 that it gives in r²SCAN.", "Counted from the valence band's top, an energy tells as much of that top as of the atom's charge, and a spectrum that is counted from the Fermi level would lie higher.", "A real line of La is often split, since a hole can change the filling of the f shell or couple to it, and this gives only one energy for it.", "The sites of La are numbered as the structure lists them, and a value without a site is the mean over its atoms.", "The energies are the calculation's own, with no measured line to set their scale. In the supercell, the DFT code's search for a lower state of the electrons was off. Satellites, vibrations and surfaces are left out.", "The remaining notes are on the crystal's structure and ground state.", "The gap in r²SCAN is typically 20 to 30% too narrow, by our tests."], "structure": {"cell": {"a": 11.379}, "sites": [["La", "8a", 0, 0, 0], ["La", "24d", 0.2789, 0, 0.25], ["O", "48e", 0.102, 0.1393, 0.6285]], "relaxed_in": "r²SCAN", "starting_structure": "a calculated one from the Materials Project"}, "values": {"binding_energy_from_the_valence_band_top_eV": 826.62, "binding_energy_from_the_valence_band_top_by_site_eV": {"La1": 826.55, "La2": 826.64}, "counted_from": "the valence band's top"}, "ground_state": {"method": "r²SCAN", "program": "dft", "energy_above_hull_meV_per_atom": 0, "magnetic_order": "none"}, "notes_on_the_results": {"notes": ["The same calculation in plain r²SCAN gives a mean of 829.02 eV. Part of that difference is the core's own, and alike in all of the element's crystals."]}, "run_times": {"this_property": ["HSE06 single point (40 atoms, 2×2×2 k-mesh): 34 s on 16 vCPUs (AMD EPYC).", "r²SCAN DFPT permittivity and Born charges with their ground state (40 atoms, 3×3×3 k-mesh, 3×3×3 k-mesh for the density and further k-points of its own for the field's response): 36 s on 16 vCPUs (AMD EPYC).", "pydefect, image-charge correction: 2 s on 4 vCPUs (AMD EPYC).", "HSE06 ΔSCF core-level binding energy from a ground state and a spin-polarised core-hole run, 2 runs (40 atoms, 2×2×2 k-mesh): 12 to 23 min each on 16 vCPUs (AMD EPYC).", "r²SCAN single point (40 atoms, 2×2×2 k-mesh): 10 s on 4 vCPUs (AMD EPYC).", "r²SCAN ΔSCF core-level binding energy from a ground state and a spin-polarised core-hole run, 2 runs (40 atoms, 2×2×2 k-mesh): 25 to 37 s each on 16 vCPUs (AMD EPYC).", "Together these used 9.9 vCPU-hours."]}}